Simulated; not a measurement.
{"formula": "YbNiSi2", "space_group": "Cmcm", "property": "optical response and colour of a metal", "method": {"name": "r²SCAN", "program": "dft", "known_error": "In our tests on 21 metals, its reflectance near 633 nm missed the measured one by 4 percentage points in the median, but by 19 to 28 in copper, TiN and AuAl₂, and in an earlier test by 38 in VN."}, "notes": ["The spectrum is that of independent particles, without local fields or spin–orbit coupling. The free electrons' damping isn't calculated, but taken as 0.1 eV. The transitions between bands are smeared by 0.1 eV, and their lifetimes, which would smooth peaks and dips, are left out.", "A reflectance is a flat surface's at normal incidence, and the colour is that of its mirror reflection in daylight. They and ε are means over polarisations. The film is free-standing and has that mean ε, and the sunlight is AM1.5G. The sphere is far smaller than the wavelength, and a value for a range is a mean over photon energy.", "Correlation, which makes the electrons of a narrow f band heavier, is left out, so the real plasma energies are probably lower. r²SCAN misplaces the f levels of Yb, so the transitions from or to them are unreliable.", "The lowest plasmon is taken as the first energy at which ε₁ rises through zero with an ε₂ under 2, or under 5 if that zero is sharp. The strongest peak of energy loss can lie far higher. Over 8 eV ε₁ often grazes zero, so the plasmon can be many eV wide, and another zero could have counted. Its energy hasn't been tested against measurement.", "The remaining notes are on the crystal's structure and ground state.", "r²SCAN binds trivalent Yb too weakly, by about 0.6 eV for each Yb atom beyond its usual error, and divalent YbCl₂ by 0.4, in our tests against measurement. It also puts Yb's filled 4f levels too high, which narrows the gap of a compound of divalent Yb or closes it."], "caution": "The crystal's structure or ground state is in some doubt; see the notes after the results.", "values": {"unscreened_plasma_energy_of_free_electrons_eV": 4.27, "least_unscreened_plasma_energy_over_polarisations_eV": 3.34, "polarisation_of_plasmon_and_onset": "along c", "lowest_plasmon_eV": 17.21, "interband_onset_eV": null, "reflectance_percent": {"450 nm": 41, "550 nm": 43, "633 nm": 41, "650 nm": 43}, "permittivity_at_633_nm": {"ε1": 1.0, "ε2": 10}, "interband_ε2": {"0.5 eV": 64, "0.75 eV": 62, "1 eV": 27, "1.25 eV": 17, "1.5 eV": 13, "2 eV": 10, "3 eV": 11, "5 eV": 8.7}, "colour_CIELAB": {"L*": 71, "a*": -2, "b*": 1, "C*": 2}, "sunlight_absorbed_by_an_opaque_piece_percent": 44, "daylight_through_a_10_nm_film_percent": 36, "width_of_hyperbolic_range_eV": 0.0, "absorption_of_a_small_sphere_in_water_um2_per_um3": {"400 to 700 nm": 19, "700 to 1350 nm": 8.2}, "mean_interband_ε2_from_800_to_2500_nm": 35}, "structure": {"cell": {"a": 3.994, "b": 16.379, "c": 3.91}, "sites": [["Yb", "4c", 0, 0.1072, 0.25], ["Ni", "4c", 0, 0.3223, 0.25], ["Si", "4c", 0, 0.459, 0.25], ["Si", "4c", 0, 0.7506, 0.25]], "relaxed_in": "r²SCAN", "starting_structure": "a calculated one from the Materials Project"}, "ground_state": {"method": "r²SCAN", "program": "dft", "energy_above_hull_meV_per_atom": 0, "magnetic_order": "none"}, "notes_on_the_results": {"notes": ["The free electrons' plasma energy is 4.27 eV (4.5 along a, 3.3 along b and 4.8 along c). The plasmon is given for light polarised along c, where the crystal conducts best. That polarisation's ε₁ first rises through zero at 1.92 eV, but with an ε₂ of 11 that is too damped to count as a plasmon. The lowest zero that is sharp, or has little loss, is the plasmon at 17.21 eV.", "For light polarised along c, the ε₂ of the transitions between bands is already over 1 at 0.3 eV, the lowest energy that is looked at, so no onset is given. A clear window, in which it stays under 1 just above the plasmon, is looked for only where the plasmon lies under 5 eV.", "At 633 nm, depending on the polarisation, it reflects 38% along a, 43% along b and 42% along c, a contrast of 4 points by the unrounded values.", "The absorption of a small sphere of it in water has no strong, clear peak between 0.5 and 5 eV, but rises to 55 μm² per μm³ by 5 eV. The sphere's plasmon needs ε₁ near −3.5 and a small ε₂.", "From 4.21 eV to 5.79 eV, ε₁ is negative for one polarisation and positive for another, and that is the widest of several such stretches. But to count as hyperbolic it has to be larger in size than ε₂ in both, and no such range is 0.05 eV wide. Within that stretch it comes nearest at 5.52 eV, where ε is 1.7 + 8.9i along a, −1.4 + 7.4i along b and 0.07 + 7.9i along c.", "The remaining notes are on the crystal's structure and ground state.", "Spin–orbit coupling takes the ground state's density of states at the Fermi level from 0.59 to 1.02 per eV per atom. So large a change may come from a sharp peak, and is then unreliable."]}, "run_times": {"this_property": ["r²SCAN single point with independent-particle optics (8 atoms, 448 k-points, 59 empty bands): 19 min on 4 vCPUs (AMD EPYC)."]}}